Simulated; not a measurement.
{"film": "amorphous Ga–Zn oxide (Ga:Zn = 1:5)", "defect": "an oxygen vacancy", "series": "Oxygen vacancies in amorphous Ga–Zn oxide (Ga:Zn = 1:5), from site to site", "method": "Plane-wave PAW DFT in our DFT code, at the one k-point (¼, ¼, ¼) and at the film's own fixed lattice. r²SCAN found the structures, with the middle of a smooth cutoff at 330 eV in the searches and then at 540 eV. HSE06, DD-PBE0 and HISS are single points at those structures, at 510 eV. DD-PBE0 has 1/ε∞ = 0.288 of exact exchange, by the film's calculated ε∞, and HISS is a double range-separated hybrid. An even number of electrons was relaxed without spin, and then tested for a lower magnetic state in r²SCAN, but in the hybrids only at saddles with a narrow gap. \"HSE06, relaxed\" is no single point, but has each structure converged again in HSE06. At each charge DFT relaxed starting structures about the site, and for a full shell that stayed there a learned potential proposed more. The lowest form at the site was taken, which needn't be the lowest in the cell. Where hops were searched, it then settled, step by step, into any lower minimum that it reaches with its electrons kept, either over less than 0.2 eV or, if that minimum is no hop away, by a way no higher than its lowest hop. Values are for the settled form unless they say otherwise. A vacancy lies at that O site of the perfect film which is left over when all O are matched to those by the least movement, so it can move while trapped electrons stay on some of the same metals. An ionised one often settles at another site, and its main level then includes that move. Annealing, which wasn't done, would let an ionised one find lower sites and the glass close up further about it, and so raise its levels. A formation energy has the Fermi level at the conduction edge, counts O from ½O₂ and H from ½H₂ at rest, and has Kumagai and Oba's correction for a charge's images. A level (q/q′) is the Fermi level at which those charges tie. Levels are counted from the same method's conduction edge in the perfect cell, with its atoms at rest, so a negative one is in the gap and a positive one in the band. That edge is at Γ, from a 2×2×2 mesh. Electrons that spread over more than a quarter of the atoms are the band's, and give no value. Atoms' shares and charges, lengths and harmonic wavenumbers are r²SCAN's. A free energy adds the ideal gas and three modes for each atom that comes or goes, and no other change in the film's vibrations or edges. To see whether the glass itself had relaxed, each full shell's form was undone, with any missing O put back in the best of up to 25 holes. A form one hop away wasn't, and may include such a gain. It's the end of one of the lowest few hops, and others may end lower. In, Ga and Zn count as bonded to O within 2.65, 2.35 and 2.5 Å, and to H within 2.45, 2.2 and 2.25. A bond to O is broken or made if it passes that by 0.15 Å on both sides. Coordinates are in Å from the O, the vacant site, the H or the middle of two H.", "film's_making": "The film is modelled by 7 cubic, periodic and stoichiometric cells of 150 atoms, with no surface and no hydrogen of their own. A learned potential cooled each from a melt, at 30 K/ps from 1,900 to 700 K, at no pressure. Most compositions were cooled more slowly, but those like this one then tend to crystallise. 1 more of this film's cells was dropped for beginning to crystallise. r²SCAN relaxed the cells to zero pressure, though a cube keeps a shear stress of about 1 GPa, and aged them: it put a vacancy (neutral, and +2) or a proton at each O, or a hydride beside each metal atom, relaxed, undid that and relaxed again, and kept any form that was over 0.04 eV lower with no O–O or metal–metal bond. A wider search can still find lower ones. A sputtered or ALD film isn't made so, and its structure may differ.", "known_errors": "At 34 sites r²SCAN's search was repeated with twice the effort and another seed. Of their 60 forms, 49 kept their energy within 0.05 eV. Seven came out lower, by up to 0.4 eV (about 30% of r²SCAN's gap), and four higher, by up to 0.75. Forms in five compositions were relaxed again in cells eight times as large, in r²SCAN at the lower cutoff and with no new search. Some bare vacancies then gave their electrons to the band, and fell by 0.4 to 1.5 eV (30% of r²SCAN's gap or more), so the small cell can hold forms that a film wouldn't. They were all three neutral ones whose filled level lay within 0.3 eV of the conduction edge, three of 13 from there to 0.7, and seven of nine at +1 within 0.6, but none of 13 deeper forms. With electrons kept at the defect, 39 levels moved by 0.05 eV (root mean square; 4% of that gap), and 81 formation energies by 0.06, but 20 others, in which more than five atoms move over 0.5 Å, by 0.18 (15%). At the same structures, 16 r²SCAN levels differed in VASP by 0.04 eV, and 40 formation energies by 0.07 (root mean squares; 3 and 5% of the gap). From each method's conduction edge, 29 levels lay on average 0.57 eV higher in r²SCAN than in the RPA with G₀W₀'s edge, and 0.40 higher in HSE06 (19 and 14% of G₀W₀'s gap). DD-PBE0's and HISS's differed from the RPA's by 2 and 5% of it (root mean squares), though their gaps are 17% wider. Where the ionised vacancy barely stays at its site, how far it settles depends on the search. ", "lab_check": "We found no measured thermodynamic level or formation energy of this defect in an amorphous film, so those and their trends with composition are unchecked. In crystalline ZnO, each method makes the vacancy deep, with no stable +1 charge, as is observed. Its filled level's depth there was 32% (1.0 eV) less than its absorption peak's energy in HSE06, which misses our bar of 0.8 eV, and 9 to 11% less in DD-PBE0 and HISS. With no bar set, 53 neutral vacancies' filled levels in amorphous InGaZnO₄ were compared with the mean optical depths of states in two sorts of transistor, which were put down to vacancies only by comparison with DFT. On average HSE06's were 17 and 31% too shallow, DD-PBE0's 36 and 13% too deep, and HISS's within 15%. HSE06's gap of amorphous InGaZnO₄ is 21% under measured ones, and DD-PBE0's and HISS's are 8 to 9% over.", "cell": {"atoms": "Ga12 Zn60 O78", "side_Å": 12.41, "film's_density_g/cm³": 5.27}, "site": "cell 3, site 146 (GaZn3), an O that was chosen at random, apart from its cell's others", "that_O_in_the_perfect_film": {"its_metals_(and_how_many_O_each_has)": "Ga at 1.95 Å (4 O), Zn at 1.95 Å (4 O), Zn at 1.96 Å (4 O), Zn at 2.02 Å (4 O)", "Bader_charge_e": -1.3, "electron's_potential_energy_over_the_mean_at_O_eV": -0.28, "atoms_within_3.5_Å_xyz": "O 0.00 0.00 0.00; Ga 0.43 1.89 -0.21; Zn 1.56 -1.15 -0.22; Zn -1.15 0.12 1.58; Zn -1.00 0.12 -1.75; O -1.06 2.08 -1.31; O 0.24 -0.06 2.95; O 0.85 2.44 1.47; O 1.85 1.88 -1.39; O 0.76 -2.69 -1.18; O -2.43 1.64 1.40; Zn 2.12 -0.20 2.50; O 2.21 -1.95 1.48; O 2.85 -0.55 -1.58; O 0.09 -0.24 -3.31; O -2.53 -1.02 -1.96; Zn 1.79 0.66 -2.89"}, "cell's_gap_eV": {"r²SCAN": 1.32, "HSE06": 2.51, "DD-PBE0": 3.58, "HISS": 3.39, "HSE06, relaxed": 2.53}, "calculated_static_permittivity_in_the_correction": 11.1, "charges": [{"charge": "+2", "starting_structures": "28, of which 2 went to another place or bonding", "film's_change": {"furthest_move": "O by 1.33 Å", "move_over_0.5_Å": "5 O and 11 Zn", "bonds_broken": "9 Zn–O", "bonds_made": "1 Ga–O and 12 Zn–O"}, "atoms_within_3.5_Å_xyz": "O -0.99 1.17 -0.37; Zn -0.74 -0.39 -1.48; Zn -1.29 0.68 1.70; O 0.40 -2.01 -0.96; Ga 0.42 2.40 -0.28; Zn 2.19 -1.16 -0.04; O 0.91 2.29 1.46; O 1.73 1.87 -1.48; Zn 1.78 0.72 2.33; O 0.03 0.25 3.03; O 0.02 -0.25 -3.32; O -2.50 -1.03 -2.02; O 2.92 -0.55 -1.71; O 3.22 0.24 1.18; Zn 1.75 0.61 -2.96", "formation_energy_eV": {"r²SCAN": 3.43, "HSE06": 3.82, "DD-PBE0": 4.79, "HISS": 4.89, "HSE06, relaxed": 3.84}, "of_which_the_images'_correction_in_r²SCAN_eV": 0.5}, {"charge": "+1", "starting_structures": "5, of which 4 gave electrons to the conduction band", "trapped_electrons": {"of_the_highest_filled_level": "Zn with 3 O has 17% (and gains 0.26 e), Ga with 3 O has 16% (and gains 0.42 e), Zn with 3 O has 6% (and gains 0.12 e)", "closest_of_those_metals": "Zn–Ga at 2.88 Å, against 3.24 in the perfect film"}, "film's_change": {"furthest_move": "Zn by 0.73 Å", "move_over_0.5_Å": "1 Zn", "bonds_made": "1 Zn–O"}, "trapped_electrons'_Kohn–Sham_level_eV": {"r²SCAN": -0.96, "HSE06": -1.7, "DD-PBE0": -2.69, "HISS": -2.34}, "formation_energy_eV": {"r²SCAN": 4.84, "HSE06": 5.02, "DD-PBE0": 5.55, "HISS": 5.76}, "of_which_the_images'_correction_in_r²SCAN_eV": 0.14}, {"charge": "0", "starting_structures": "33, of which 8 gave electrons to the conduction band", "trapped_electrons": {"of_the_highest_filled_level": "Zn with 3 O has 15% (and gains 0.45 e), Zn with 3 O has 14% (and gains 0.38 e), Zn with 3 O has 13% (and gains 0.35 e)", "closest_of_those_metals": "Zn–Zn at 2.51 Å, against 3.24 in the perfect film"}, "film's_change": {"furthest_move": "Zn by 0.77 Å", "move_over_0.5_Å": "1 Zn and 1 Ga", "bonds_broken": "1 Zn–O", "bonds_made": "1 Ga–O and 2 Zn–O"}, "atoms_within_3.5_Å_xyz": "Zn 1.11 -1.06 -0.17; Zn -1.02 0.05 1.26; Zn -0.87 -0.07 -1.37; O -1.03 1.88 -1.30; Ga 0.40 2.57 -0.41; O 0.25 -0.07 2.80; O 0.84 2.38 1.37; O 2.61 -0.54 -1.44; O 1.84 1.99 -1.44; O 0.69 -2.77 -1.17; O -2.36 1.63 1.32; Zn 2.12 -0.21 2.41; O -0.01 -0.28 -3.21; O 2.15 -2.01 1.39; O -2.51 -1.00 -1.92; Zn 1.67 0.67 -2.84", "trapped_electrons'_Kohn–Sham_level_eV": {"r²SCAN": -0.79, "HSE06": -1.49, "DD-PBE0": -2.44, "HISS": -2.03, "HSE06, relaxed": -1.45}, "formation_energy_eV": {"r²SCAN": 3.54, "HSE06": 3.42, "DD-PBE0": 3.51, "HISS": 3.91, "HSE06, relaxed": 3.41}}], "level_(+2/0)_from_the_conduction_edge_eV": {"r²SCAN": 0.06, "HSE06": -0.2, "DD-PBE0": -0.64, "HISS": -0.49, "HSE06, relaxed": -0.21}, "stable_charge_at_the_conduction_edge,_before_any_hop": {"r²SCAN": "+2", "HSE06": "0", "DD-PBE0": "0", "HISS": "0", "HSE06, relaxed": "0"}, "those_methods_agree_on_it": false, "repeats": [{"method": "Exact exchange with RPA correlation in our DFT code, on r²SCAN's orbitals, with a screening cutoff of 200 eV and at the same k-point and structures. The program warns of so coarse a mesh, but in one InGaZnO₄ cell a 2×2×2 one moved a level and two barriers by under 0.01 eV (about 1% of a barrier). The gap and the edge are G₀W₀'s, on r²SCAN, with a 2×2×2 mesh and a screening cutoff of 100 eV, and the images' correction is r²SCAN's.", "cell's_gap_eV": 3.03, "level_(+2/0)_from_the_conduction_edge_eV": -0.51}], "notes": ["At charge +2, it settled further once its search was pooled with another in this cell.", "At charge +2, the film doesn't go back once the defect is undone, but in r²SCAN stays 0.32 eV over where it began.", "At charge +1, the program warns of unconfirmed_state in HSE06, DD-PBE0 and HISS.", "At charge +1, relaxing in HSE06 led to another structure, with a move of 1.0 Å, so that has no value.", "At charge +1, the form given is a separate and much higher structure, and not the lowest charge's form with one electron fewer, so no level is taken from it."], "note_on_the_runs": "A run of rough relaxations has up to four, with the time of all and the steps of the longest.", "run_times": ["rough r²SCAN relaxations of a search, in our DFT code, 37 runs (149 to 150 atoms): 62 to 1,902 s each on 4 vCPUs (AMD EPYC, AMD EPYC 9755, Intel Xeon).", "relaxations with a learned potential, and not DFT, 2 runs (149 atoms): 6 s each on one shared H100.", "r²SCAN relaxation and single point, in our DFT code, 5 runs (149 to 150 atoms): 208 to 595 s each on 8 vCPUs (AMD EPYC 9755, Intel Xeon).", "single points in HSE06, DD-PBE0, HISS, with the search for lower states, in our DFT code, 4 runs (149 to 150 atoms): 34 to 183 s each on one H100.", "HSE06 relaxation and single point, in our DFT code, 4 runs (149 to 150 atoms): 19 to 54 s each on one H100.", "the molecule O₂ in each method, in our DFT code (2 atoms): 270 s on 8 vCPUs (AMD EPYC).", "r²SCAN force constants by finite differences, in our DFT code (150 atoms): 129 s on 8 vCPUs (AMD EPYC).", "single point with r²SCAN, then GW, in our DFT code (150 atoms): 38 s on one H100.", "single point with r²SCAN, then the RPA, in our DFT code, 2 runs (149 atoms): 73 to 78 s each on one H100.", "single points in r²SCAN, HSE06, DD-PBE0, HISS, with the search for lower states, in our DFT code (150 atoms): 154 s on one H100.", "single points in HSE06, with the search for lower states, in our DFT code (150 atoms): 33 s on one H100."]}